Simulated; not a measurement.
{"formula": "BaAu2(SO4)4", "space_group": "C2/m", "property": "Raman spectrum", "method": {"name": "harmonic modes at Γ, from force constants, Born charges and Raman tensors by perturbation theory in r²SCAN, with Placzek's formula for a powder's areas at 532 nm and 300 K, off resonance", "program": "The DFT code, with our own scripts for the modes, their symmetries and their areas", "known_error": "In our tests on 40 insulators, half of 110 measured Raman lines were met within 1.4%, and nine in ten within 7%; the line of largest area was the one that is measured strongest in 8 of 10 crystals (whose spectra we took from memory), and no efficiency was set against a measured one."}, "notes": ["Strongest means of largest area. Widths aren't calculated, and a narrow line may stand taller.", "Only a few kinds of bond are examined in naming a mode's motion, so it may also stretch others.", "The values leave out spin–orbit coupling.", "The remaining notes are on the crystal's structure and ground state.", "In our tests on compounds of Rh, Ir, Pd, Pt or Au with oxygen or a halogen, the gap in r²SCAN was typically 30 to 50% narrower than HSE06's, which may itself be too wide."], "caution": "Some of these results are doubtful; see the notes after them.", "values": {"lines_allowed_by_symmetry": 30, "strongest_line_cm-1": 1205, "strongest_line_percent_of_area": 22, "strongest_line_efficiency_1e-9_per_cm_per_sr": 680, "total_efficiency_1e-9_per_cm_per_sr": 3100, "lines": [{"frequency_cm-1": 75, "symmetry": "Bg", "area_percent_of_strongest": 3, "kinetic_energy_and_motion": "O 69%, S 31%; shifts SO₄ groups"}, {"frequency_cm-1": 78, "symmetry": "Ag", "area_percent_of_strongest": 11, "kinetic_energy_and_motion": "O 70%, S 30%; shifts SO₄ groups"}, {"frequency_cm-1": 95, "symmetry": "Bg", "area_percent_of_strongest": "<1", "kinetic_energy_and_motion": "O 80%, S 20%; shifts SO₄ groups"}, {"frequency_cm-1": 114, "symmetry": "Bg", "area_percent_of_strongest": "<1", "kinetic_energy_and_motion": "O 88%; turns SO₄ groups"}, {"frequency_cm-1": 140, "symmetry": "Ag", "area_percent_of_strongest": 4, "kinetic_energy_and_motion": "O 89%; turns SO₄ groups"}, {"frequency_cm-1": 149, "symmetry": "Bg", "area_percent_of_strongest": "<1", "kinetic_energy_and_motion": "O 93%; turns SO₄ groups"}, {"frequency_cm-1": 157, "symmetry": "Ag", "area_percent_of_strongest": 17, "kinetic_energy_and_motion": "O 77%, S 23%; shifts SO₄ groups"}, {"frequency_cm-1": 202, "symmetry": "Ag", "area_percent_of_strongest": "<1", "kinetic_energy_and_motion": "O 90%; turns SO₄ groups"}, {"frequency_cm-1": 259, "symmetry": "Bg", "area_percent_of_strongest": "<1", "kinetic_energy_and_motion": "O 89%"}, {"frequency_cm-1": 276, "symmetry": "Ag", "area_percent_of_strongest": 58, "kinetic_energy_and_motion": "O 91%; turns SO₄ groups"}, {"frequency_cm-1": 305, "symmetry": "Bg", "area_percent_of_strongest": 3, "kinetic_energy_and_motion": "O 80%, S 20%"}, {"frequency_cm-1": 319, "symmetry": "Ag", "area_percent_of_strongest": 7, "kinetic_energy_and_motion": "O 79%, S 21%"}, {"frequency_cm-1": 388, "symmetry": "Bg", "area_percent_of_strongest": "<1", "kinetic_energy_and_motion": "O 99%; bends SO₄ groups"}, {"frequency_cm-1": 432, "symmetry": "Ag", "area_percent_of_strongest": "<1", "kinetic_energy_and_motion": "O 100%; bends SO₄ groups"}, {"frequency_cm-1": 545, "symmetry": "Bg", "area_percent_of_strongest": 2, "kinetic_energy_and_motion": "O 99%; bends SO₄ groups"}, {"frequency_cm-1": 555, "symmetry": "Bg", "area_percent_of_strongest": "<1", "kinetic_energy_and_motion": "O 70%, S 30%; bends SO₄ groups"}, {"frequency_cm-1": 558, "symmetry": "Ag", "area_percent_of_strongest": 70, "kinetic_energy_and_motion": "O 99%; bends SO₄ groups"}, {"frequency_cm-1": 565, "symmetry": "Bg", "area_percent_of_strongest": 2, "kinetic_energy_and_motion": "O 72%, S 28%; bends SO₄ groups"}, {"frequency_cm-1": 570, "symmetry": "Ag", "area_percent_of_strongest": "<1", "kinetic_energy_and_motion": "O 76%, S 24%; bends SO₄ groups"}, {"frequency_cm-1": 581, "symmetry": "Ag", "area_percent_of_strongest": 6, "kinetic_energy_and_motion": "O 75%, S 25%; bends SO₄ groups"}, {"frequency_cm-1": 661, "symmetry": "Bg", "area_percent_of_strongest": 31, "kinetic_energy_and_motion": "O 81%, S 19%; bends SO₄ groups"}, {"frequency_cm-1": 671, "symmetry": "Ag", "area_percent_of_strongest": 1, "kinetic_energy_and_motion": "O 82%, S 18%; bends SO₄ groups"}, {"frequency_cm-1": 912, "symmetry": "Bg", "area_percent_of_strongest": 2, "kinetic_energy_and_motion": "O 86%; stretches S–O"}, {"frequency_cm-1": 919, "symmetry": "Ag", "area_percent_of_strongest": 92, "kinetic_energy_and_motion": "O 89%; stretches S–O"}, {"frequency_cm-1": 940, "symmetry": "Bg", "area_percent_of_strongest": "<1", "kinetic_energy_and_motion": "O 65%, S 35%; stretches S–O antisymmetrically"}, {"frequency_cm-1": 988, "symmetry": "Ag", "area_percent_of_strongest": 3, "kinetic_energy_and_motion": "O 59%, S 41%; stretches S–O antisymmetrically"}, {"frequency_cm-1": 1155, "symmetry": "Bg", "area_percent_of_strongest": 2, "kinetic_energy_and_motion": "O 72%, S 28%; stretches S–O antisymmetrically"}, {"frequency_cm-1": 1205, "symmetry": "Ag", "area_percent_of_strongest": 100, "kinetic_energy_and_motion": "O 68%, S 32%; stretches S–O antisymmetrically"}, {"frequency_cm-1": 1302, "symmetry": "Bg", "area_percent_of_strongest": 27, "kinetic_energy_and_motion": "O 55%, S 45%; stretches S–O antisymmetrically"}, {"frequency_cm-1": 1308, "symmetry": "Ag", "area_percent_of_strongest": 6, "kinetic_energy_and_motion": "O 55%, S 45%; stretches S–O antisymmetrically"}], "optical_modes_by_where_symmetry_allows_them": {"Raman": "15Ag + 15Bg", "infrared": "17Au + 19Bu"}, "mean_electronic_permittivity": 2.93}, "structure": {"cell": {"a": 9.74, "b": 9.14, "c": 9.209, "beta": 112.21}, "sites": [["Ba", "2a", 0, 0, 0], ["Au", "2c", 0, 0, 0.5], ["Au", "2d", 0, 0.5, 0.5], ["S", "8j", 0.1579, 0.2494, 0.7262], ["O", "8j", 0.0208, 0.3483, 0.6634], ["O", "8j", 0.1369, 0.1637, 0.8474], ["O", "8j", 0.1583, 0.1515, 0.5909], ["O", "8j", 0.2077, 0.1662, 0.23]], "relaxed_in": "r²SCAN", "starting_structure": "a calculated one from the Materials Project"}, "ground_state": {"method": "r²SCAN", "program": "dft", "energy_above_hull_meV_per_atom": 0, "magnetic_order": "none"}, "notes_on_the_results": {"notes": ["The line at 919 cm⁻¹ is 92% as strong as the strongest, so a small error could make them change places.", "In the vibration at 1205 cm⁻¹, with the largest move of an atom taken as 0.1 Å, the first-order changes of length include −0.05 to +0.14 Å for S–O (1.44 to 1.54 Å long, and changing most at 1.44) and −0.09 to −0.08 Å for Ba–O (2.72 to 2.77 Å long).", "For the three strongest lines, the sites with at least 15% of the kinetic energy are: O4 (39%), S (32%) and O2 (27%) in the Ag line at 1205 cm⁻¹; O3 (40%) and O1 (35%) in the Ag line at 919 cm⁻¹; O1 (47%) and O3 (41%) in the Ag line at 558 cm⁻¹. An element's sites are numbered in the structure's order.", "With a least direct gap of only 2.30 eV in r²SCAN, the Raman strengths are rough, and in our test a gap of 1.2 eV gave ZnO the wrong strongest line. They grow fast as a gap narrows, so any error in the gap shows in them, and a laser of 2.33 eV that is near the real gap, or above it, gives other strengths, by resonance.", "A separate calculation of its harmonic spectrum, by frozen waves, found no imaginary mode at its own wavevectors."]}, "run_times": {"this_property": ["r²SCAN DFPT Γ-point phonons, permittivity and Born charges with their ground state (23 atoms, 45 k-points, further k-points of its own for the field's response): 74 s on 16 vCPUs (AMD EPYC).", "r²SCAN DFPT Raman tensors and χ⁽²⁾ with their ground state (23 atoms, 48 k-points, further k-points of its own for the field's response): 1.8 min on 16 vCPUs (AMD EPYC).", "Together these used 49 vCPU-minutes."]}}